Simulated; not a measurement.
{"formula": "Ac2NiNpO8", "space_group": "P-1", "property": "orbital make-up of the electronic states", "method": {"name": "r²SCAN+U (U = 2.4 eV on Ni and 1 eV on Np), with Löwdin's projections of the states", "program": "dft", "known_error": "We haven't tested it with a U on an f shell, and without a U another choice of orbitals often changes a share by 10 to 60% of itself, and typically moves a centre by 0.1 eV, or by 0.3 for an early metal's d and 0.7 for a metal's p."}, "notes": ["The DFT code projects the states on free atoms' orbitals, made orthogonal by Löwdin's method, and our own script averages over energy, so counts and shares are approximate.", "A shell's centre is the mean energy of the middle 80% of its filled states, over all its element's atoms, and its marks are the means around their 10% and 90% points. Its count includes its share of the bonds, so a formally empty shell has one too.", "What a shell has below the lowest energy that is counted, as in the 2s bands of N, O and F, is left out, so its count can be short.", "Energies are from the valence-band top, and states are counted down to −12 eV. A shell may have gaps between its marks, so its centre is a mean and needn't be a level. Weight in a distant band can pull a mark far out, and the centre too.", "The U lowers the filled states of the shell that it acts on and raises the empty ones, so these figures depend on its size.", "In reality the 5f states of Np are much changed by spin–orbit coupling and by correlation, which are left out, so their figures are only a rough guide.", "The shares of the highest filled and the lowest empty state are means over any states that are degenerate with them. Those within 0.3 eV can differ, since a flatter band nearby can outweigh that state.", "The rest of the states lies in shells that aren't named, such as most elements' outer s, or in no orbital, as between the atoms. Most metals' empty p shells aren't projected on, so their neighbours' counts and shares take in part of that weight.", "The d shells of Ac and Np are wide enough to take in part of the neighbours' states, so their weight in the filled states can be too high.", "The f shell of Ac is empty in the free atom, so its count is mixed in from other states, and its weight in the filled states depends much on the projection.", "The remaining notes are on the crystal's structure and ground state.", "In our tests on oxides, the gap in r²SCAN with a U missed measured ones by 0.5 eV on average, and was about as often too wide as too narrow.", "With spin–orbit coupling a gap in r²SCAN+U is usually too narrow, so it needn't be nearer the real one than the gap without.", "r²SCAN+U can choose the wrong magnetic order, or give one to a crystal that really has none."], "caution": "The crystal's structure or ground state is in some doubt; see the notes after the results.", "values": {"filled_shells": {"Ni 3d": {"electrons_per_atom": 8.0, "centre_eV": -3.35, "lower_mark_eV": -5.0, "upper_mark_eV": -0.9}, "Ac 6d": {"electrons_per_atom": 1.0, "centre_eV": -2.7, "lower_mark_eV": -4.7, "upper_mark_eV": -0.7}, "Ac 5f": {"electrons_per_atom": 0.4, "centre_eV": -2.13, "lower_mark_eV": -4.4, "upper_mark_eV": -0.6}, "Np 6d": {"electrons_per_atom": 1.6, "centre_eV": -3.92, "lower_mark_eV": -4.8, "upper_mark_eV": -2.2}, "Np 5f": {"electrons_per_atom": 3.5, "centre_eV": -2.45, "lower_mark_eV": -3.8, "upper_mark_eV": -0.9}, "O 2p": {"electrons_per_atom": 4.6, "centre_eV": -2.36, "lower_mark_eV": -4.5, "upper_mark_eV": -0.6}}, "shares_within_0.3_eV_of_the_valence_band_top_percent": {"O 2p": 80, "Ni 3d": 8, "Ac 6d": 3, "Ac 5f": 2, "Np 5f": 2, "the rest": 3}, "shares_within_0.3_eV_of_the_conduction_band_bottom_percent": {"Np 5f": 95, "O 2p": 3, "Ni 3d": 1, "the rest": 1}, "shares_of_the_highest_filled_state_percent": {"O 2p": 77, "Ni 3d": 11, "Np 5f": 3, "Ac 6d": 3, "Ac 5f": 2, "the rest": 3}, "shares_of_the_lowest_empty_state_percent": {"Np 5f": 94, "O 2p": 3, "Ni 3d": 2, "Ac 6d": 1, "the rest": 1}, "other_spins_edge_below_the_valence_band_top_eV": 0.1, "other_spins_edge_above_the_conduction_band_bottom_eV": 0.01, "top_and_bottom_have_opposite_spins": true}, "structure": {"cell": {"a": 4.501, "b": 5.394, "c": 7.737, "alpha": 77.98, "beta": 83.16, "gamma": 80.15}, "sites": [["Ni", "1a", 0, 0, 0], ["Ac", "2i", 0.4398, 0.422, 0.7718], ["Np", "1b", 0, 0, 0.5], ["O", "2i", 0.0107, 0.1561, 0.7553], ["O", "2i", 0.106, 0.2867, 0.335], ["O", "2i", 0.2987, 0.7531, 0.9564], ["O", "2i", 0.3965, 0.7838, 0.4943]], "relaxed_in": "r²SCAN+U (U = 2.4 eV on Ni and 1 eV on Np)", "starting_structure": "a calculated one from the Alexandria database"}, "ground_state": {"method": "r²SCAN+U", "program": "dft", "energy_above_hull_meV_per_atom": 123, "magnetic_order": "ferromagnetic", "kind_of_order_is_decided_in_this_method": false}, "notes_on_the_results": {"notes": ["The remaining notes are on the crystal's structure and ground state.", "The magnetic order is undecided, since the lowest states are too close to rank with confidence.", "The electrons with a U may settle in several states, and this is the lowest that a search found in this cell."]}, "run_times": {"this_property": ["r²SCAN+U single point with density of states (12 atoms, 120 k-points, 1,144-point k-mesh for the density of states, spin-polarised): 2.7 min on 16 vCPUs (Intel Xeon)."]}}